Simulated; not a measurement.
{"formula": "Au2BiTe", "space_group": "R-3m", "property": "Bader charges", "method": {"name": "r²SCAN+rVV10, with Bader's analysis of the density", "program": "our DFT code", "known_error": "In our tests on over 100 crystals, our DFT code's and VASP's mean charges of an element differed by 0.01 e in the median, and by about 0.3 e at most, in perchlorates, where our DFT code's match a calculation with all the electrons."}, "notes": ["A Bader charge is not an oxidation state: in a salt it's usually smaller, and in an alloy it also counts how the atoms share the space.", "Our own script averages the atoms' charges, and gives any maximum of the density on a bond between two like atoms of a non-metal or metalloid to those atoms.", "Electrons between the atoms, as in an electride, count as an atom's unless the density has a maximum there.", "The values leave out spin–orbit coupling."], "structure": {"cell": {"a": 4.142, "c": 19.674}, "sites": [["Au", "6c", 0, 0, 0.2477], ["Bi", "3a", 0, 0, 0], ["Te", "3b", 0, 0, 0.5]], "relaxed_in": "r²SCAN+rVV10", "starting_structure": "a calculated one from the Alexandria database"}, "values": {"mean_charges_e": {"Au": -0.42, "Bi": 0.7, "Te": 0.13}, "mean_basin_volumes_Å3": {"Au": 23.9, "Bi": 24.2, "Te": 25.5}}, "ground_state": {"method": "r²SCAN+rVV10", "program": "our DFT code", "energy_above_hull_meV_per_atom": 114, "magnetic_order": "none"}, "run_times": {"this_property": ["Our DFT code, r²SCAN+rVV10 single point with Bader charges (4 atoms, 2,048 k-points): 47 s on 4 vCPUs (Intel Xeon)."]}}